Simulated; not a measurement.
{"material": "amorphous Y₂O₃ on monolayer MoS₂", "family": "amorphous insulators on monolayer channels", "design": {"channel": "MoS2", "host": "Y", "guest": null, "share": 0.3, "nitrogen": 0}, "what": "one periodic stack of amorphous Y₂O₃ and monolayer MoS₂, with two interfaces", "formula": "Mo12Y44H8O70S24", "method": "A stack is periodic, with one perfect trigonal prismatic sheet of 12 formula units between the two faces of a film of the insulator. The film was melted and quenched alone by the learned potential PET-MAD, with every mass set to 25 u, and four hydrogens on each face, which extra anions balance (two H₂O in an oxide). Restraints kept it within 21 Å, the anions apart, and each hydrogen on an anion near its face. That potential, with D3's dispersion, laid the sheet on the film and set the stack's height. Then r²SCAN+rVV10 relaxed its atoms for up to about eight steps at Γ, and r²SCAN at one other k-point lined up the sheet and the film's middle by the potentials at their atoms. The insulator's edges are medians over 6 cells of the glass alone, which PET-MAD quenched and r²SCAN relaxed. They are from PBE0 with 1/ε∞ of exact exchange, in one snapshot of PET-MAD's zero-point and 300 K vibrations. The sheet is cut from the 2H crystal, as r²SCAN+rVV10 relaxes that. Its edges are the free sheet's in HSE06, each moved as spin–orbit coupling moves r²SCAN's. The code is our DFT code, but for the crystal, the spin–orbit shifts and the glass's ε∞, which are VASP's.", "check_against_measurements": {"summary": "This method failed its check, against 20 barriers for holes by photoemission on MoS₂ and WS₂ of one or more layers. A change of insulator was 1.31 eV off (root mean square), where 0.5 was allowed and predicting no change gives 1.28. The values were 1.0 eV off, and the worst, one each of TiO₂ and ZnO, 2.5 eV. Three changes of channel on silica were 0.95 eV off, against 0.57. Six conduction edges by internal photoemission were from 0.4 eV too low to 1.4 eV too high. These figures are from before hydrogen was tethered to the anions in the melt. The channel's gap, which the barrier for electrons subtracts, is unchecked, as are the density, the permittivity and the bonds.", "properties": {}}, "caveats": ["The barriers rest on the dipoles of the film's faces, which the potential and the assumed amount of hydrogen set, and the standard errors leave that out. The potential feels no long-range field, and nothing keeps a film unpolarised. So a stack's barriers are for the film's middle, between faces whose own can differ by 2 eV. An insulator that is grown on a sheet may meet it quite differently, and its screening of the sheet's gap isn't included.", "A stack has a gap if r²SCAN gives it over 0.3 eV at its one k-point. The others are averaged in, and the mean is unsound if they are the majority.", "By our own rule, a cell is partly crystallised if its cations' strongest Bragg peak is over half a perfect crystal's. Glassy ones have 0.15 to 0.4 of it, and some lie between.", "The hybrid's gaps of these glasses can miss those of real films by about 2 eV either way. Silica's is 9.9 eV against a measured 8.9 (Afanas'ev and Stesmans, 2000).", "The quick quench leaves defects in some films, such as molecules of water, or silicon with under four anions."], "caution": "Some of these results are doubtful; see the notes after them.", "this_stack": {"electron_barrier_ev": 3.394, "hole_barrier_ev": -0.018, "r2scan_gap_at_one_k_point_ev": 0.889}, "mean_of_all_stacks": {"electron_barrier_ev": 3.442, "hole_barrier_ev": -0.067, "percent_with_a_gap": 93.75}, "partly_crystallised": false, "strongest_bragg_peak_of_the_cations": 0.356, "closest_pair_across_without_hydrogen": {"atoms": "S–Y", "angstrom": 3.03}, "hydrogens_on_no_anion": 0, "oxygens_with_two_or_more_hydrogens": 0, "quench_ps": 13.8, "structure_from_learned_potential": {"lattice_angstrom": [[11.0, 0.0, 0.0], [-5.5, 9.526, 0.0], [0.0, 0.0, 24.954]], "sites_fractional": [["Mo", 0.1784, 0.6907, 0.0632], ["S", 0.8442, 0.3568, 0.0003], ["S", 0.8443, 0.3617, 0.1237], ["Mo", 0.3404, 0.0221, 0.0634], ["S", 0.0128, 0.6941, 0.0012], ["S", 0.0094, 0.6923, 0.1225], ["Mo", 0.1774, 0.1907, 0.0646], ["S", 0.8424, 0.859, 0.001], ["S", 0.8439, 0.8573, 0.1263], ["Mo", 0.3432, 0.5244, 0.0645], ["S", 0.01, 0.1894, 0.0033], ["S", 0.01, 0.1915, 0.1268], ["Mo", 0.5092, 0.8578, 0.0645], ["S", 0.1781, 0.524, 0.0011], ["S", 0.1765, 0.525, 0.1267], ["Mo", 0.5099, 0.3592, 0.0635], ["S", 0.1769, 0.0267, 0.0007], ["S", 0.1752, 0.0233, 0.126], ["Mo", 0.6781, 0.6927, 0.0636], ["S", 0.3424, 0.3575, 0.0019], ["S", 0.3448, 0.3582, 0.1267], ["Mo", 0.8425, 0.0226, 0.0644], ["S", 0.5104, 0.6929, 0.0031], ["S", 0.5113, 0.6918, 0.1267], ["Mo", 0.6768, 0.1903, 0.0631], ["S", 0.344, 0.8574, 0.0013], ["S", 0.3415, 0.8569, 0.1264], ["Mo", 0.8421, 0.5255, 0.0614], ["S", 0.509, 0.1906, 0.001], ["S", 0.509, 0.1905, 0.1247], ["Mo", 0.0095, 0.8608, 0.0626], ["S", 0.6744, 0.525, 0.0001], ["S", 0.6779, 0.5259, 0.1252], ["Mo", 0.012, 0.3589, 0.0638], ["S", 0.6763, 0.023, 0.0017], ["S", 0.676, 0.0243, 0.1257], ["Y", 0.9359, 0.1537, 0.2798], ["O", 0.7358, 0.953, 0.2539], ["O", 0.438, 0.5408, 0.343], ["Y", 0.5716, 0.8984, 0.647], ["Y", 0.1718, 0.7805, 0.4093], ["O", 0.3351, 0.9957, 0.4195], ["O", 0.6618, 0.456, 0.4474], ["O", 0.0918, 0.0431, 0.4061], ["O", 0.1269, 0.8375, 0.3315], ["O", 0.6554, 0.8721, 0.7259], ["O", 0.6976, 0.2132, 0.3952], ["Y", 0.3264, 0.7477, 0.7589], ["O", 0.1568, 0.5564, 0.5658], ["Y", 0.2065, 0.0662, 0.3213], ["Y", 0.8875, 0.1133, 0.543], ["O", 0.6197, 0.2349, 0.7978], ["Y", 0.3541, 0.3662, 0.7441], ["Y", 0.3723, 0.0908, 0.804], ["Y", 0.4818, 0.4103, 0.4983], ["O", 0.1774, 0.648, 0.8239], ["O", 0.602, 0.5381, 0.8343], ["Y", 0.8858, 0.9295, 0.7025], ["O", 0.2733, 0.7077, 0.4695], ["Y", 0.5144, 0.1176, 0.573], ["Y", 0.4962, 0.1465, 0.246], ["O", 0.9181, 0.093, 0.764], ["Y", 0.2738, 0.5641, 0.636], ["Y", 0.5111, 0.0194, 0.3702], ["O", 0.8545, 0.5421, 0.7703], ["O", 0.5147, 0.0761, 0.6586], ["Y", 0.2631, 0.8043, 0.2724], ["Y", 0.0138, 0.2921, 0.7051], ["O", 0.4485, 0.3555, 0.5866], ["O", 0.1663, 0.4666, 0.3923], ["O", 0.3436, 0.6556, 0.2534], ["Y", 0.8205, 0.9388, 0.4044], ["O", 0.4808, 0.8978, 0.5628], ["Y", 0.9659, 0.8528, 0.584], ["O", 0.6201, 0.376, 0.2438], ["O", 0.7765, 0.9376, 0.6066], ["Y", 0.0854, 0.4962, 0.4809], ["Y", 0.231, 0.0639, 0.4796], ["O", 0.275, 0.0045, 0.2453], ["Y", 0.2314, 0.475, 0.3052], ["O", 0.4953, 0.9663, 0.2843], ["Y", 0.6205, 0.2811, 0.7053], ["Y", 0.6328, 0.55, 0.625], ["O", 0.01, 0.2571, 0.6113], ["O", 0.5985, 0.8559, 0.3771], ["O", 0.4915, 0.2046, 0.4988], ["O", 0.872, 0.8068, 0.773], ["O", 0.0835, 0.8183, 0.4982], ["O", 0.4878, 0.6116, 0.4828], ["Y", 0.2394, 0.7893, 0.55], ["O", 0.7426, 0.208, 0.555], ["O", 0.4454, 0.1979, 0.3252], ["Y", 0.2629, 0.9539, 0.6694], ["Y", 0.229, 0.4891, 0.8428], ["O", 0.965, 0.9545, 0.2876], ["Y", 0.8398, 0.4373, 0.242], ["O", 0.3715, 0.1613, 0.7226], ["Y", 0.4045, 0.6583, 0.412], ["O", 0.2732, 0.2826, 0.4707], ["Y", 0.9153, 0.4036, 0.5969], ["O", 0.4033, 0.5923, 0.7709], ["Y", 0.6986, 0.0667, 0.7735], ["Y", 0.8524, 0.6416, 0.471], ["Y", 0.9553, 0.6303, 0.691], ["O", 0.6904, 0.6619, 0.289], ["O", 0.8468, 0.7567, 0.3998], ["O", 0.414, 0.5487, 0.8902], ["O", 0.0857, 0.76, 0.6188], ["O", 0.2841, 0.0146, 0.578], ["O", 0.1654, 0.2493, 0.3089], ["O", 0.5085, 0.6677, 0.6178], ["O", 0.996, 0.3882, 0.2862], ["O", 0.9788, 0.562, 0.4199], ["Y", 0.9056, 0.3757, 0.3675], ["Y", 0.7113, 0.295, 0.4745], ["O", 0.467, 0.9504, 0.7888], ["O", 0.9694, 0.2695, 0.4705], ["O", 0.8303, 0.7302, 0.6608], ["O", 0.318, 0.254, 0.8201], ["Y", 0.0896, 0.135, 0.8244], ["O", 0.1495, 0.8041, 0.7362], ["Y", 0.1143, 0.249, 0.4108], ["O", 0.573, 0.478, 0.7119], ["O", 0.7641, 0.44, 0.6437], ["O", 0.3175, 0.7572, 0.3548], ["O", 0.7675, 0.9397, 0.4857], ["O", 0.9045, 0.5968, 0.8827], ["Y", 0.5567, 0.7573, 0.2924], ["O", 0.2428, 0.3643, 0.6708], ["O", 0.7522, 0.6758, 0.5474], ["O", 0.1484, 0.3372, 0.7767], ["Y", 0.5826, 0.4408, 0.3229], ["O", 0.9048, 0.1521, 0.3624], ["O", 0.752, 0.2028, 0.2348], ["O", 0.8915, 0.4818, 0.5192], ["O", 0.0907, 0.0204, 0.6575], ["Y", 0.7286, 0.4413, 0.8357], ["O", 0.0649, 0.0658, 0.5432], ["Y", 0.8984, 0.7245, 0.3193], ["O", 0.3445, 0.7751, 0.6697], ["O", 0.0555, 0.4966, 0.6763], ["O", 0.7796, 0.2113, 0.71], ["Y", 0.0311, 0.7503, 0.8143], ["O", 0.0082, 0.6699, 0.2429], ["O", 0.1523, 0.971, 0.8356], ["O", 0.0637, 0.2763, 0.8811], ["Y", 0.6409, 0.6671, 0.7622], ["Y", 0.6106, 0.7794, 0.5371], ["Y", 0.2075, 0.2083, 0.6059], ["O", 0.8104, 0.4867, 0.3238], ["H", 0.6772, 0.9953, 0.2493], ["H", 0.9047, 0.9139, 0.2567], ["H", 0.0144, 0.7242, 0.2116], ["H", 0.7429, 0.1567, 0.2009], ["H", 0.5269, 0.5372, 0.859], ["H", 0.9332, 0.6153, 0.9196], ["H", 0.4564, 0.6119, 0.9197], ["H", 0.0493, 0.2628, 0.9192]]}, "structure_after_r2scan": {"lattice_angstrom": [[11.0, 0.0, 0.0], [-5.5, 9.526, 0.0], [0.0, 0.0, 24.954]], "sites_fractional": [["Mo", 0.155, 0.707, 0.0644], ["S", 0.8213, 0.3739, 0.0017], ["S", 0.8213, 0.3768, 0.1261], ["Mo", 0.3199, 0.0395, 0.0648], ["S", 0.9891, 0.7096, 0.0019], ["S", 0.987, 0.7096, 0.1251], ["Mo", 0.1563, 0.208, 0.0658], ["S", 0.8209, 0.8756, 0.0015], ["S", 0.8218, 0.874, 0.1273], ["Mo", 0.3215, 0.5404, 0.0651], ["S", 0.9887, 0.2074, 0.0038], ["S", 0.9879, 0.2075, 0.1282], ["Mo", 0.4867, 0.873, 0.0647], ["S", 0.1555, 0.5401, 0.0019], ["S", 0.155, 0.5414, 0.1278], ["Mo", 0.4879, 0.3751, 0.065], ["S", 0.1562, 0.0436, 0.0018], ["S", 0.1546, 0.04, 0.128], ["Mo", 0.655, 0.7079, 0.0642], ["S", 0.3211, 0.3741, 0.0024], ["S", 0.3226, 0.3753, 0.1285], ["Mo", 0.8206, 0.0402, 0.0651], ["S", 0.4871, 0.7074, 0.0026], ["S", 0.4889, 0.7074, 0.1277], ["Mo", 0.6542, 0.2071, 0.0645], ["S", 0.3208, 0.8737, 0.0018], ["S", 0.3199, 0.8724, 0.1276], ["Mo", 0.82, 0.5418, 0.0635], ["S", 0.4872, 0.2074, 0.0023], ["S", 0.4868, 0.2062, 0.1271], ["Mo", 0.9886, 0.877, 0.0638], ["S", 0.6527, 0.5405, 0.0012], ["S", 0.6552, 0.5422, 0.1272], ["Mo", 0.9888, 0.3753, 0.0649], ["S", 0.6541, 0.0402, 0.0021], ["S", 0.6524, 0.0388, 0.1266], ["Y", 0.9402, 0.1433, 0.2806], ["O", 0.7362, 0.9403, 0.2528], ["O", 0.443, 0.5265, 0.3418], ["Y", 0.5736, 0.8999, 0.6452], ["Y", 0.1806, 0.7761, 0.4096], ["O", 0.3556, 0.9795, 0.4257], ["O", 0.6706, 0.4508, 0.4445], ["O", 0.1387, 0.0619, 0.4035], ["O", 0.1396, 0.8371, 0.3308], ["O", 0.6592, 0.8691, 0.7246], ["O", 0.7051, 0.2009, 0.3948], ["Y", 0.3358, 0.7501, 0.7586], ["O", 0.1617, 0.5577, 0.5665], ["Y", 0.2091, 0.0635, 0.3171], ["Y", 0.8801, 0.1037, 0.5441], ["O", 0.6306, 0.2383, 0.7955], ["Y", 0.3594, 0.3603, 0.7396], ["Y", 0.3824, 0.0948, 0.8044], ["Y", 0.4961, 0.4093, 0.5], ["O", 0.1857, 0.6428, 0.8226], ["O", 0.6191, 0.5485, 0.837], ["Y", 0.8887, 0.927, 0.6993], ["O", 0.2793, 0.6968, 0.4693], ["Y", 0.5185, 0.1316, 0.5745], ["Y", 0.5037, 0.1373, 0.2473], ["O", 0.9219, 0.0914, 0.7612], ["Y", 0.2793, 0.562, 0.6359], ["Y", 0.5182, 0.0095, 0.3709], ["O", 0.8638, 0.5475, 0.7687], ["O", 0.5143, 0.0736, 0.6587], ["Y", 0.2698, 0.7931, 0.2729], ["Y", 0.0194, 0.2849, 0.7013], ["O", 0.4701, 0.3458, 0.5875], ["O", 0.1736, 0.4441, 0.3946], ["O", 0.3464, 0.6399, 0.2522], ["Y", 0.8149, 0.926, 0.4022], ["O", 0.4869, 0.9009, 0.5626], ["Y", 0.9735, 0.8509, 0.5823], ["O", 0.6293, 0.3676, 0.2442], ["O", 0.7772, 0.9322, 0.606], ["Y", 0.0895, 0.4944, 0.4833], ["Y", 0.2504, 0.0595, 0.4801], ["O", 0.2839, 0.9946, 0.2412], ["Y", 0.2355, 0.4564, 0.3042], ["O", 0.5021, 0.9542, 0.2834], ["Y", 0.6273, 0.2806, 0.7041], ["Y", 0.6414, 0.5504, 0.6252], ["O", 0.0141, 0.2552, 0.6077], ["O", 0.5991, 0.8416, 0.375], ["O", 0.4978, 0.2027, 0.4962], ["O", 0.8807, 0.8114, 0.7726], ["O", 0.0939, 0.8139, 0.497], ["O", 0.4975, 0.6055, 0.481], ["Y", 0.251, 0.7902, 0.5495], ["O", 0.7427, 0.2055, 0.5564], ["O", 0.4497, 0.1848, 0.325], ["Y", 0.267, 0.9564, 0.6688], ["Y", 0.2401, 0.484, 0.8384], ["O", 0.9579, 0.939, 0.2941], ["Y", 0.849, 0.427, 0.2459], ["O", 0.377, 0.161, 0.7229], ["Y", 0.4036, 0.6425, 0.4115], ["O", 0.2742, 0.278, 0.487], ["Y", 0.9181, 0.3989, 0.5968], ["O", 0.4107, 0.5903, 0.771], ["Y", 0.7048, 0.0653, 0.7707], ["Y", 0.8607, 0.6364, 0.4715], ["Y", 0.9657, 0.6295, 0.6891], ["O", 0.7011, 0.6548, 0.2924], ["O", 0.8688, 0.7619, 0.4017], ["O", 0.4113, 0.5456, 0.8968], ["O", 0.0969, 0.7631, 0.6184], ["O", 0.2871, 0.0189, 0.5752], ["O", 0.1695, 0.2368, 0.2899], ["O", 0.512, 0.6628, 0.6155], ["O", 0.0011, 0.3762, 0.2893], ["O", 0.9895, 0.558, 0.4196], ["Y", 0.9173, 0.3636, 0.3708], ["Y", 0.7191, 0.2875, 0.4739], ["O", 0.4747, 0.9517, 0.79], ["O", 0.9577, 0.2668, 0.4721], ["O", 0.8395, 0.7293, 0.6599], ["O", 0.3271, 0.2594, 0.8191], ["Y", 0.0951, 0.1315, 0.8203], ["O", 0.1586, 0.8046, 0.7357], ["Y", 0.1127, 0.2357, 0.4253], ["O", 0.5818, 0.4789, 0.7125], ["O", 0.7724, 0.4409, 0.644], ["O", 0.3166, 0.738, 0.3536], ["O", 0.7657, 0.9359, 0.4832], ["O", 0.9142, 0.5964, 0.8822], ["Y", 0.558, 0.7406, 0.2923], ["O", 0.25, 0.3592, 0.6655], ["O", 0.7555, 0.6704, 0.5463], ["O", 0.1552, 0.3319, 0.7721], ["Y", 0.5908, 0.4311, 0.325], ["O", 0.9232, 0.1444, 0.3652], ["O", 0.763, 0.1959, 0.2347], ["O", 0.8944, 0.4783, 0.5193], ["O", 0.0944, 0.0219, 0.6537], ["Y", 0.7404, 0.4433, 0.8331], ["O", 0.0561, 0.0548, 0.5386], ["Y", 0.9094, 0.7139, 0.3226], ["O", 0.3506, 0.7723, 0.6697], ["O", 0.0602, 0.4913, 0.6755], ["O", 0.784, 0.2069, 0.7059], ["Y", 0.0388, 0.7534, 0.812], ["O", 0.0183, 0.6569, 0.2426], ["O", 0.1627, 0.9732, 0.834], ["O", 0.0707, 0.2715, 0.8782], ["Y", 0.6483, 0.6679, 0.7621], ["Y", 0.6124, 0.7738, 0.5362], ["Y", 0.2108, 0.2063, 0.5975], ["O", 0.8175, 0.4762, 0.3263], ["H", 0.6698, 0.9748, 0.2547], ["H", 0.8769, 0.8921, 0.2705], ["H", 0.0232, 0.7226, 0.2159], ["H", 0.7401, 0.1269, 0.207], ["H", 0.5395, 0.5341, 0.8602], ["H", 0.969, 0.605, 0.9133], ["H", 0.4672, 0.6424, 0.907], ["H", 0.0555, 0.2605, 0.9163]]}, "definitions": "The barrier for holes is the channel's valence edge less the insulator's, and that for electrons is the insulator's conduction edge less the channel's. By our own rule, the glass's valence edge passes over one filled level for every 20 anions, which in oxides usually puts it 0.2 to 0.7 eV under the highest, and with nitrogen can put it further. Its conduction edge passes over up to as many empty levels that are spread over fewer than ten atoms.", "notes_on_the_results": {"caveats": ["Half or more of this design's stacks partly crystallised, so its mean barriers aren't those of a wholly amorphous insulator."]}, "run_times": ["r²SCAN and HSE06 on the channel in our DFT code, 2 runs (3 to 12 atoms): 8 to 30 s each on 16 vCPUs (AMD EPYC, Intel Xeon).", "melt, quench and vibrations of the glass with PET-MAD, 6 runs (100 atoms): 794 to 1,457 s each on 4 vCPUs (AMD EPYC, Intel Xeon).", "r²SCAN relaxation of the glass in our DFT code, 6 runs (100 atoms): 71 to 793 s each on 16 vCPUs (AMD EPYC, Intel Xeon).", "levels of the glass in our DFT code, once with HSE06 and twice with dielectric-dependent PBE0, 6 runs (100 atoms): 268 to 374 s each on 16 vCPUs (AMD EPYC, Intel Xeon).", "melt and quench of the film with PET-MAD, 16 runs (122 atoms): 1,244 to 1,571 s each on 4 vCPUs (AMD EPYC).", "relaxation of the sheet on the film with PET-MAD and D3, 16 runs (158 atoms): 456 to 550 s each on 4 vCPUs (AMD EPYC).", "r²SCAN+rVV10 relaxation of the stack in our DFT code, 16 runs (158 atoms): 63 to 151 s each on 16 vCPUs (AMD EPYC)."]}